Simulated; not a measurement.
{"formula": "La9Rh4Ir2", "space_group": "P-3c1", "property": "orbital make-up of the electronic states", "method": {"name": "r²SCAN, with Löwdin's projections of the states", "program": "our DFT code", "known_error": "In our tests on 61 crystals, our DFT code and VASP agreed within 0.05 eV on a centre and 1 point on a share nine times in ten, but another choice of orbitals often changes a share by 10 to 60% of itself, and typically moves a centre by 0.1 eV, or by 0.3 for an early metal's d and 0.7 for a metal's p."}, "notes": ["Our DFT code projects the states on free atoms' orbitals, made orthogonal by Löwdin's method, and our own script averages over energy, so counts and shares are approximate.", "A shell's centre is the mean energy of the middle 80% of its filled states, over all its element's atoms, and its marks are the means around their 10% and 90% points. Its count includes its share of the bonds, so a formally empty shell has one too.", "Energies are from the Fermi level, and states are counted down to −12 eV, or −17 for La 5d. A shell may have gaps between its marks, so its centre is a mean and needn't be a level. Weight in a distant band can pull a mark far out, and the centre too.", "Densities of states are of both spins, and are converged to about 5%, except beside narrow peaks and in dips. Those at the Fermi level are averaged over about 0.1 eV, so beside a steep edge they take in its tail.", "The rest of the states lies in shells that aren't named, such as most elements' outer s, or in no orbital, as between the atoms. Most metals' empty p shells aren't projected on, so their neighbours' counts and shares take in part of that weight.", "The d shell of La is wide enough to take in part of the neighbours' states, so its weight in the filled states and at the Fermi level can be too high.", "The f shell of La is empty in the free atom, so its count is mixed in from other states, and its weight in the filled states and at the Fermi level depends much on the projection.", "These states are calculated without spin–orbit coupling, which would split Ir 5d."], "values": {"filled_shells": {"La 5d": {"electrons_per_atom": 2.0, "centre_eV": -2.14, "lower_mark_eV": -3.5, "upper_mark_eV": -0.4}, "La 4f": {"electrons_per_atom": 0.2, "centre_eV": -2.15, "lower_mark_eV": -3.2, "upper_mark_eV": -0.4}, "Rh 4d": {"electrons_per_atom": 8.4, "centre_eV": -2.54, "lower_mark_eV": -3.3, "upper_mark_eV": -1.9}, "Ir 5d": {"electrons_per_atom": 8.0, "centre_eV": -2.71, "lower_mark_eV": -3.5, "upper_mark_eV": -1.9}}, "states_at_the_fermi_level_per_eV_per_atom": 0.48, "mean_states_per_eV_per_atom_in_ranges_from_the_fermi_level": {"−1.5 to 0 eV": 0.51, "−0.3 to 0 eV": 0.51, "0 to 0.3 eV": 0.55, "0 to 1.5 eV": 1.19}, "shares_at_the_fermi_level_percent": {"La 5d": 60, "Rh 4d": 7, "La 4f": 6, "Ir 5d": 3, "the rest": 23}, "states_at_the_fermi_level_per_eV_per_atom_of_its_element": {"La 5d": 0.48, "La 4f": 0.052, "Rh 4d": 0.13, "Ir 5d": 0.12}}, "structure": {"cell": {"a": 7.198, "c": 19.83}, "sites": [["La", "6f", 0.332, 0, 0.25], ["La", "12g", 0.0002, 0.3318, 0.5834], ["Rh", "4d", "1/3", "2/3", 0.3367], ["Rh", "4d", "1/3", "2/3", 0.4971], ["Ir", "4c", 0, 0, 0.1671]], "relaxed_in": "r²SCAN", "starting_structure": "a calculated one from the Alexandria database"}, "ground_state": {"method": "r²SCAN", "program": "our DFT code", "energy_above_hull_meV_per_atom": 27, "magnetic_order": "none"}, "notes_on_the_results": {"notes": ["Within 1.5 eV of the Fermi level the density of states, per eV and atom and averaged over about 0.1 eV, is highest (1.96) at +1.25 eV. Within 1.5 eV of the Fermi level it is lowest (0.38) at −1.15 eV."]}, "run_times": {"this_property": ["Our DFT code, r²SCAN single point with density of states (30 atoms, 108 k-points, 484-point k-mesh for the density of states): 5.3 min on 16 vCPUs (Intel Xeon)."]}}